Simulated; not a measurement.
{"material": "amorphous SiO₂/largely crystalline HfO₂ with an oxide layer of Y, at 3.6×10¹⁴ cations/cm²", "family": "thinner and thicker dipole layers between amorphous silica and largely crystalline hafnia", "design": {"dopant": "Y", "codopant": null, "share": 50, "cations": 4}, "added_cations_1e14_per_cm2": {"Y": 3.63}, "method": "Learned potentials made this structure. NEP89 quenched the two films, and PET-MAD relaxed them, and then, with every mass set to 25 u, melted the middle of the stack at 5000 K, held it at 3200 K for 4.5 ps, cooled it to 1400 K in 9 ps and then to 100 K, and relaxed it. r²SCAN at 500 eV (PAW, Γ point, dipole correction) then relaxed it for up to 12 steps, towards 0.12 eV/Å. Atoms tagged 0 stayed where the potentials put them, and those tagged 2 moved as one body. The undoped stacks' and crystalline oxides' values were calculated beforehand in the DFT code, with the same PAW files. A threshold shift is the vacuum step of a blank, which is the same stack with a layer of HfO₂, less this stack's. The blank's layer has as many cations as this one. What HSE06 adds to the blank is taken from a blank with eight. No cell was tested for whether bonds still join the silica to the hafnia.", "check_against_measurements": "At this dose the method failed its check. With La, Al and Y, mean shifts from the blank were 0.165 V off, where predicting no shift gives 0.166, though the three came out in the measured order. From the stack with no layer, which wasn't the check's zero, they were 0.05 V off. The measured values were interpolated or scaled from other doses, and the other elements and quantities are unchecked at this one. Measured with Y alone, in other stacks: −0.14 V for 0.1 nm of its oxide, and −0.22 V for 0.7 nm (Zheng et al., IEEE Transactions on Electron Devices, 2022).", "limits": "There is no silicon channel, gate metal or fixed charge, and the layer was put at the interface by hand. The potentials have no explicit long-range electrostatics. PET-MAD's energies favour large dipoles more than r²SCAN's do, so it probably exaggerates differences between layers. The slab's free faces can set its gap. The melt's height is fixed by an assumed volume for each oxide, which the added thickness mostly repeats.", "note": "This is one small glass. Its step scatters from glass to glass by 0.6 to 1.2 V, depending on the layer, so only the mean of many is a prediction. A state's shares are as the DFT code divides it among the atoms, and another division would give other shares.", "zero_of_the_shifts": "The blank only adds HfO₂ to HfO₂, which should shift nothing, yet its vacuum step lies 0.21 ± 0.05 V from that of the stack with no layer, for an unknown cause. So the zero of these shifts is unsure by about that much, and those from the blank were mostly more negative than the measured ones. This layer's mean shift is negative from the blank and positive from the stack with no layer, so the calculation doesn't show which way it moves a threshold.", "threshold_shift_of_all_cells_V": {"mean": -0.165, "standard_error": 0.071, "cells": 128, "mean_from_the_stack_with_no_layer": 0.048}, "r2SCAN": {"vacuum_step_hafnia_less_silica_eV": -1.059, "slab_gap_eV": 3.87, "highest_filled_state_shares": {"O": 0.93, "Si": 0.01, "Hf": 0.05, "Y": 0.0}, "lowest_empty_state_shares": {"O": 0.4, "Si": 0.0, "Hf": 0.49, "Y": 0.12}, "threshold_shift_V": -0.355, "largest_force_left_eV_per_angstrom": 0.106, "dopants": {"Y": {"effective_coordination_number": 4.93, "oxygen_bond_angstrom": 2.233, "share_of_its_oxygens_on_Si": 0.5, "share_of_its_oxygens_on_Hf": 0.7}}, "Si_O_Si_bridges": 43, "oxygens_on_one_Si": 10, "O_O_bonds": 0}, "structure_from_the_learned_potentials": {"cell_angstrom": [10.5, 10.5, 28.0], "elements": "O O O O O Si Si Si Si O Si Si O O O O O O O O Si Si O O Si Si O O O O Si O O Si Si O O Si O O Si Si Si Si O Si O O O O O O Si Si O O O Si O O O O O Si O O O O O Si O O Hf O Hf Hf Hf Hf O O O O O O O O O O O Hf O O O O O O O O O O O O O O Hf Hf Hf O O O O O Hf Hf Hf O O O O O Hf Hf Hf Hf Hf Hf O Hf O Hf Hf O O O O O Hf Hf O O Hf O O O Y O O O O O Y Y O Y", "tags": "0110100111100100111001010110001111000011111110111000011100000000001110012211112111212112212221211212122112122121212112121221222211221111212221121111111111", "positions_angstrom": [[1.5, 6.109, 8.702], [10.315, 1.202, 12.133], [9.317, 9.297, 11.959], [9.453, 1.032, 5.376], [8.453, 6.899, 11.56], [4.208, 8.184, 6.381], [9.647, 2.476, 6.17], [1.142, 7.134, 14.046], [9.778, 7.812, 11.608], [4.136, 8.822, 11.66], [7.468, 3.784, 9.562], [3.072, 6.487, 8.569], [7.533, 4.379, 8.072], [10.002, 4.282, 12.257], [8.498, 3.562, 5.757], [2.8, 2.696, 7.695], [2.1, 1.214, 9.949], [1.151, 3.603, 10.386], [5.863, 7.074, 11.579], [9.347, 2.106, 7.734], [7.524, 4.675, 6.485], [10.112, 4.119, 10.676], [7.769, 8.031, 7.814], [3.834, 2.941, 10.289], [6.704, 9.218, 7.844], [0.051, 6.685, 9.029], [7.116, 5.297, 13.156], [3.265, 4.152, 5.61], [8.193, 6.123, 6.101], [9.105, 8.671, 5.574], [2.295, 2.567, 10.861], [6.707, 1.039, 16.064], [9.086, 0.428, 9.881], [6.272, 1.235, 12.693], [9.963, 10.041, 5.887], [0.976, 9.902, 5.368], [5.645, 8.907, 6.659], [2.952, 1.328, 8.559], [5.22, 1.037, 11.39], [2.353, 2.189, 12.424], [7.142, 6.016, 11.712], [4.951, 8.007, 10.478], [9.149, 0.343, 11.508], [6.208, 4.167, 13.951], [9.827, 5.402, 9.689], [2.338, 2.895, 6.138], [7.731, 0.8, 12.21], [3.859, 6.88, 9.958], [6.915, 4.954, 10.527], [3.351, 7.867, 7.734], [0.69, 3.065, 6.006], [9.98, 10.101, 7.509], [4.397, 5.188, 6.249], [5.04, 1.851, 9.982], [5.845, 8.791, 9.333], [6.654, 3.765, 15.422], [5.934, 4.643, 6.046], [2.359, 10.478, 5.983], [3.961, 5.355, 7.817], [3.424, 9.337, 5.561], [2.252, 0.192, 7.615], [2.692, 1.472, 5.388], [4.458, 0.77, 8.823], [8.807, 7.499, 6.707], [10.143, 7.243, 7.571], [4.354, 6.725, 5.634], [10.48, 7.853, 10.135], [8.85, 3.193, 10.165], [6.398, 2.554, 9.544], [9.003, 0.622, 8.291], [7.481, 0.161, 7.861], [0.334, 7.2, 12.646], [3.972, 5.03, 22.204], [5.122, 3.279, 22.628], [0.308, 6.45, 17.23], [5.657, 2.758, 16.935], [3.228, 4.49, 15.218], [1.587, 9.92, 15.829], [10.372, 3.288, 22.632], [8.962, 0.021, 17.846], [1.544, 6.629, 18.956], [1.548, 3.204, 18.848], [2.68, 3.286, 22.579], [7.191, 6.124, 16.677], [5.443, 5.03, 20.814], [9.779, 4.599, 17.52], [9.293, 6.94, 18.363], [5.442, 8.532, 20.812], [10.369, 10.288, 22.627], [5.038, 10.17, 15.94], [7.927, 10.286, 22.578], [7.969, 8.536, 20.62], [5.443, 1.533, 20.81], [3.227, 0.18, 14.871], [2.677, 10.283, 22.575], [1.923, 8.575, 14.216], [1.46, 3.484, 15.046], [2.721, 1.538, 20.62], [1.574, 1.329, 16.916], [2.72, 8.537, 20.615], [6.25, 9.016, 17.265], [5.119, 10.282, 22.625], [5.117, 6.78, 22.627], [6.676, 6.784, 19.012], [5.538, 7.089, 17.037], [1.308, 10.288, 21.102], [2.876, 1.564, 18.481], [7.97, 5.034, 20.623], [10.368, 6.785, 22.628], [4.149, 2.848, 15.6], [7.926, 6.789, 22.578], [5.069, 8.047, 15.183], [6.561, 3.282, 21.103], [8.742, 0.748, 16.122], [1.311, 3.289, 21.104], [3.422, 9.256, 16.944], [4.046, 7.001, 18.541], [7.972, 1.538, 20.622], [10.224, 10.316, 15.176], [7.929, 3.286, 22.579], [3.191, 5.103, 18.505], [3.97, 8.531, 22.201], [9.22, 8.535, 22.206], [7.928, 5.245, 18.297], [6.557, 6.782, 21.103], [9.223, 5.035, 22.207], [2.676, 6.787, 22.571], [3.975, 1.532, 22.203], [1.878, 5.004, 16.931], [0.641, 3.21, 16.884], [6.558, 10.284, 21.102], [0.192, 8.537, 20.816], [4.602, 0.988, 17.526], [6.839, 3.559, 18.474], [4.363, 5.368, 16.684], [4.112, 3.318, 18.436], [9.224, 1.537, 22.207], [2.556, 8.446, 18.517], [0.193, 1.541, 20.816], [2.721, 5.032, 20.618], [1.306, 6.786, 21.099], [5.514, 0.256, 13.734], [9.609, 2.477, 15.736], [0.192, 5.036, 20.814], [3.42, 0.184, 12.777], [0.182, 6.674, 15.249], [4.749, 4.958, 13.85], [6.232, 2.813, 13.016], [2.43, 6.104, 13.95], [1.926, 10.306, 19.072], [8.092, 8.65, 18.416], [4.304, 7.185, 13.419], [1.017, 8.416, 17.145], [0.108, 2.726, 13.557]]}, "structure_after_r2SCAN": {"cell_angstrom": [10.5, 10.5, 28.0], "elements": "O O O O O Si Si Si Si O Si Si O O O O O O O O Si Si O O Si Si O O O O Si O O Si Si O O Si O O Si Si Si Si O Si O O O O O O Si Si O O O Si O O O O O Si O O O O O Si O O Hf O Hf Hf Hf Hf O O O O O O O O O O O Hf O O O O O O O O O O O O O O Hf Hf Hf O O O O O Hf Hf Hf O O O O O Hf Hf Hf Hf Hf Hf O Hf O Hf Hf O O O O O Hf Hf O O Hf O O O Y O O O O O Y Y O Y", "tags": "0110100111100100111001010110001111000011111110111000011100000000001110012211112111212112212221211212122112122121212112121221222211221111212221121111111111", "positions_angstrom": [[1.5, 6.109, 8.702], [10.392, 1.436, 11.935], [9.397, 9.48, 11.959], [9.453, 1.032, 5.376], [8.625, 7.049, 11.578], [4.208, 8.184, 6.381], [9.647, 2.476, 6.17], [1.372, 7.776, 13.869], [9.908, 8.027, 11.533], [4.247, 8.903, 11.633], [7.517, 3.822, 9.567], [3.072, 6.487, 8.569], [7.533, 4.379, 8.072], [10.035, 4.347, 12.244], [8.498, 3.562, 5.757], [2.8, 2.696, 7.695], [2.111, 1.25, 9.953], [1.187, 3.687, 10.33], [6.036, 7.233, 11.402], [9.347, 2.106, 7.734], [7.524, 4.675, 6.485], [10.149, 4.174, 10.674], [7.769, 8.031, 7.814], [3.846, 2.992, 10.213], [6.704, 9.218, 7.844], [0.07, 6.74, 9.03], [7.121, 5.595, 13.103], [3.265, 4.152, 5.61], [8.193, 6.123, 6.101], [9.105, 8.671, 5.574], [2.311, 2.639, 10.809], [6.769, 1.609, 15.955], [9.043, 0.463, 9.868], [6.328, 1.448, 12.629], [9.963, 10.041, 5.887], [0.976, 9.902, 5.368], [5.645, 8.907, 6.659], [2.952, 1.328, 8.559], [5.27, 1.15, 11.366], [2.41, 2.306, 12.378], [7.296, 6.186, 11.611], [4.97, 8.076, 10.411], [9.207, 0.521, 11.48], [6.214, 4.42, 13.818], [9.84, 5.49, 9.732], [2.338, 2.895, 6.138], [7.81, 1.006, 12.216], [3.886, 6.922, 9.941], [7.052, 5.045, 10.514], [3.351, 7.867, 7.734], [0.69, 3.065, 6.006], [9.98, 10.101, 7.509], [4.397, 5.188, 6.249], [5.055, 1.905, 9.937], [5.834, 8.868, 9.273], [6.638, 4.171, 15.318], [5.934, 4.643, 6.046], [2.359, 10.478, 5.983], [3.961, 5.355, 7.817], [3.424, 9.337, 5.561], [2.252, 0.192, 7.615], [2.692, 1.472, 5.388], [4.458, 0.77, 8.823], [8.807, 7.499, 6.707], [10.143, 7.243, 7.571], [4.354, 6.725, 5.634], [10.5, 8.008, 10.018], [8.908, 3.235, 10.13], [6.42, 2.619, 9.543], [9.003, 0.622, 8.291], [7.481, 0.161, 7.861], [0.62, 7.531, 12.456], [4.082, 5.73, 22.005], [5.232, 3.979, 22.43], [0.406, 7.116, 17.023], [5.735, 3.309, 16.927], [3.247, 5.029, 15.097], [1.668, 10.622, 15.692], [10.482, 3.988, 22.434], [9.16, 0.627, 17.54], [1.606, 7.303, 18.749], [1.644, 3.901, 18.656], [2.79, 3.986, 22.381], [7.178, 6.58, 16.5], [5.553, 5.73, 20.616], [9.854, 5.275, 17.342], [9.344, 7.613, 18.078], [5.552, 9.232, 20.614], [10.479, 10.987, 22.429], [5.157, 10.711, 15.832], [8.037, 10.986, 22.38], [8.079, 9.235, 20.422], [5.553, 2.233, 20.611], [3.322, 0.826, 14.783], [2.788, 10.983, 22.377], [1.926, 9.328, 13.945], [1.479, 4.083, 14.862], [2.832, 2.238, 20.422], [1.63, 1.978, 16.753], [2.83, 9.237, 20.417], [6.377, 9.611, 17.12], [5.23, 10.982, 22.426], [5.227, 7.48, 22.429], [6.795, 7.464, 18.813], [5.618, 7.672, 16.952], [1.418, 10.988, 20.904], [2.975, 2.242, 18.298], [8.081, 5.734, 20.424], [10.478, 7.484, 22.43], [4.069, 3.432, 15.783], [8.036, 7.488, 22.38], [5.204, 8.594, 15.081], [6.671, 3.982, 20.904], [8.797, 1.373, 15.871], [1.421, 3.988, 20.906], [3.514, 9.827, 16.758], [4.118, 7.626, 18.43], [8.082, 2.238, 20.423], [10.418, 11.22, 14.813], [8.04, 3.986, 22.381], [3.256, 5.739, 18.324], [4.08, 9.231, 22.002], [9.33, 9.235, 22.008], [8.028, 5.879, 18.123], [6.667, 7.482, 20.905], [9.334, 5.734, 22.008], [2.786, 7.487, 22.373], [4.085, 2.232, 22.005], [1.925, 5.637, 16.742], [0.681, 3.863, 16.723], [6.669, 10.983, 20.904], [0.302, 9.237, 20.618], [4.721, 1.542, 17.503], [6.947, 4.178, 18.402], [4.389, 6.031, 16.501], [4.231, 3.982, 18.388], [9.334, 2.237, 22.009], [2.635, 9.103, 18.337], [0.304, 2.241, 20.618], [2.831, 5.732, 20.42], [1.416, 7.486, 20.901], [5.613, 0.498, 13.711], [9.612, 3.109, 15.674], [0.302, 5.736, 20.616], [3.409, 0.277, 12.758], [0.359, 7.385, 15.052], [4.743, 5.158, 13.656], [6.291, 3.039, 12.93], [2.721, 6.836, 13.922], [2.03, 10.983, 18.868], [8.214, 9.337, 18.245], [4.772, 7.444, 13.383], [1.081, 9.109, 16.963], [0.315, 2.811, 13.522]]}, "run_times": ["melt and quench of 2 cells with the learned potential PET-MAD, 64 runs (154 atoms): 2,004 to 4,438 s each on 4 vCPUs (AMD EPYC, Intel Xeon).", "r²SCAN relaxation, 128 runs (154 atoms): 98 to 738 s each on 16 vCPUs (AMD EPYC, Intel Xeon).", "HSE06 single point, 4 runs (154 atoms): 364 to 607 s each on 16 vCPUs (AMD EPYC)."]}